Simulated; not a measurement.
{"formula": "MnPt12Sn3", "space_group": "P4/mmm", "property": "electric field gradients and quadrupole couplings", "method": {"name": "r²SCAN", "program": "dft", "known_error": "These runs use the DFT code's usual PAW data, as the ground state did."}, "notes": ["The gradients are for atoms at rest. Vzz is the tensor's principal value of largest size. A coupling is the size of eQVzz/h, for the isotope's tabulated quadrupole moment Q (Stone, IAEA, INDC(NDS)-0833, 2021). A site's number counts its element's sites in the structure's order.", "Spin–orbit coupling is left out, which can move the gradients at and beside Pt and Sn. In our tests it moved some heavy elements' by next to nothing, and Bi's in Bi₂Se₃ by over half.", "The gradients are those of the magnetic state, whose order, uneven filling of the orbitals or slight distortion can give a site a gradient or an asymmetry that the structure's symmetry forbids. Where it makes a site's atoms differ, the largest is given. An NQR line leaves out the hyperfine field of that order, which would split it.", "The remaining notes are on the crystal's structure and ground state.", "r²SCAN can give a metal moments that are too large, or that the real one lacks, and can choose the wrong order."], "caution": "Some of these results are doubtful; see the notes after them.", "structure": {"cell": {"a": 3.993, "c": 16.038}, "sites": [["Mn", "1a", 0, 0, 0], ["Pt", "1c", 0.5, 0.5, 0], ["Pt", "1d", 0.5, 0.5, 0.5], ["Pt", "2h", 0.5, 0.5, 0.2482], ["Pt", "4i", 0, 0.5, 0.1194], ["Pt", "4i", 0, 0.5, 0.3735], ["Sn", "1b", 0, 0, 0.5], ["Sn", "2g", 0, 0, 0.2433]], "relaxed_in": "r²SCAN", "starting_structure": "a calculated one from the Alexandria database"}, "values": {"sites": {"Mn": {"Vzz_1e21_V_per_m2": -0.16, "asymmetry": 0.0, "isotope": "55Mn", "quadrupole_coupling_size_MHz": 1.26, "highest_NQR_line_MHz": 0.377}, "Pt1": {"Vzz_1e21_V_per_m2": -2.69, "asymmetry": 0.0, "Vzz_axis": "along c"}, "Pt2": {"Vzz_1e21_V_per_m2": -15.9, "asymmetry": 0.0, "Vzz_axis": "along c"}, "Pt3": {"Vzz_1e21_V_per_m2": -15.9, "asymmetry": 0.0, "Vzz_axis": "along c"}, "Pt4": {"Vzz_1e21_V_per_m2": -8.42, "asymmetry": 0.01, "Vzz_axis": "at right angles to c"}, "Pt5": {"Vzz_1e21_V_per_m2": -15.8, "asymmetry": 0.02, "Vzz_axis": "at right angles to c"}, "Sn1": {"Vzz_1e21_V_per_m2": 0.89, "asymmetry": 0.0}, "Sn2": {"Vzz_1e21_V_per_m2": 0.56, "asymmetry": 0.0}}}, "ground_state": {"method": "r²SCAN", "program": "dft", "energy_above_hull_meV_per_atom": 5, "magnetic_order": "ferromagnetic", "kind_of_order_is_decided_in_this_method": false}, "notes_on_the_results": {"notes": ["By Löwdin's projections in the DFT code, Pt2's d orbitals hold 9.07 electrons, and dxy + dx²−y² − (dxz + dyz)/2 − dz² is +0.01, with z along the axis of Vzz; Pt3's d orbitals hold 9.06 electrons, and dxy + dx²−y² − (dxz + dyz)/2 − dz² is +0.01, with z along the axis of Vzz; Pt5's d orbitals hold 9.06 electrons, and dxy + dx²−y² − (dxz + dyz)/2 − dz² is +0.02, with z along the axis of Vzz. These counts move charge from anions to cations, so they compare only between sites with like neighbours, and to about 0.03 electron. A positive imbalance makes Vzz more positive, but uneven p orbitals, which aren't counted, often outweigh it.", "The gradient at Pt1, Pt2, Pt3, Pt4 and Pt5 is what is left of large parts that cancel.", "At Mn, Sn1 and Sn2, a coarser mesh of k-points may change the gradient by up to a quarter, or by 0.04 × 10²¹ V/m² where it is small.", "We haven't compared a gradient at Pt1, Pt2, Pt3, Pt4 and Pt5 with measurement, so the known error doesn't cover it.", "The remaining notes are on the crystal's structure and ground state.", "The magnetic order is undecided, since the lowest states are too close to rank with confidence."]}, "run_times": {"this_property": ["r²SCAN single point with electric field gradients (16 atoms, 726 k-points, spin-polarised): 95 s on 16 vCPUs (Intel Xeon).", "r²SCAN single point with electric field gradients on a coarser k-mesh as a check (16 atoms, 324 k-points, spin-polarised): 5.8 min on 4 vCPUs (Intel Xeon).", "r²SCAN single point (16 atoms, 972 k-points, spin-polarised): 3.1 min on 16 vCPUs (Intel Xeon).", "Together these used 98 vCPU-minutes."]}}